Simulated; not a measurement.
{"formula": "Sr2ErRuO6", "space_group": "P2_1/c", "property": "refractive index and optical absorption", "method": {"name": "r²SCAN by independent particles, moved to HSE06's gap, without excitons, local fields, phonons or spin–orbit coupling", "program": "our DFT code", "known_error": "We have no test on magnets or with 4f electrons held in the core, and in our tests on 54 other crystals with direct gaps over 1.2 eV, it missed the refractive index measured below the gap by 3% on average."}, "notes": ["The onsets share the error of HSE06's gap. In our one test on a magnet of a 4d or 5d metal HSE06's gap was about 2 eV wider than the measured one, and in 44 magnetic insulators of 3d metals it missed by 0.7 eV on average.", "Coordinates of k are in the reciprocal axes of the conventional cell.", "The remaining notes are on the crystal's structure and ground state.", "Er is calculated as trivalent, with its 4f electrons held in the core, so their moment and levels are left out. Its PAW file is pslibrary's, regenerated with an added f projector that was set by agreement with VASP.", "r²SCAN can choose the wrong magnetic order, or give one to a crystal that really has none."], "caution": "Some of these results are doubtful; see the notes after them.", "structure": {"cell": {"a": 5.748, "b": 5.774, "c": 9.936, "beta": 125.05}, "sites": [["Sr", "4e", 0.2574, 0.0308, 0.7507], ["Er", "2a", 0, 0, 0], ["Ru", "2d", 0.5, 0, 0.5], ["O", "4e", 0.1966, 0.015, 0.2651], ["O", "4e", 0.268, 0.7031, 0.0357], ["O", "4e", 0.3362, 0.2306, 0.0369]], "relaxed_in": "r²SCAN", "starting_structure": "a measured one from the Crystallography Open Database"}, "values": {"refractive_index_at_long_wavelengths": 2.22, "electronic_permittivity": 4.91, "refractive_index_at_589_nm": 2.36, "refractive_index_at_589_nm_by_polarisation": {"at 11° from a": 2.34, "along b": 2.34, "at 24° from c": 2.39}, "birefringence_at_long_wavelengths": 0.024, "birefringence_at_589_nm": 0.049, "abbe_number": null, "onset_of_direct_absorption_at_1_per_μm_eV": 2.88, "onset_above_band_gap_eV": 0.53, "onset_of_direct_absorption_at_10_per_μm_eV": 3.06, "direct_absorption_at_589_nm_per_μm": 0, "efficiency_of_an_ideal_solar_cell_0.5_μm_thick_by_direct_absorption_percent": 5.8}, "ground_state": {"method": "r²SCAN", "program": "our DFT code", "energy_above_hull_meV_per_atom": 0, "magnetic_order_without_4f_moments": "antiferromagnetic"}, "notes_on_the_results": {"notes": ["Every transition is moved up by 1.26 eV, which makes the least direct gap 2.52 eV, as in HSE06. The band gap in HSE06 is 2.35 eV, and without phonons nothing is absorbed between the two.", "The transition across r²SCAN's least direct gap, at the zone-boundary point k = (0, 0, 0.5), is weak: its Kane energy 2|p|²/m is 0.01 eV, as a mean over polarisations. The first transition at that point whose mean Kane energy is 1 eV or more lies 1.00 eV higher.", "Direct absorption that is under 1 per μm, but can still matter in a thick piece, begins at the least direct gap of 2.52 eV.", "Some polarisation reaches 1 per μm at 2.86 eV, and at 2.97 eV all of them do, a spread of 0.11 eV. The first polarisation lies at 6° from c and the last nearly perpendicular to the bc plane, 88° apart.", "Up to 10 eV, the mean ε₂, smoothed, has peaks of 4.8 at 3.2 eV, 6.6 at 4.4 eV, 4.0 at 6.8 eV and 5.8 at 8.9 eV.", "The mean index rises by 0.1649 from 656 to 486 nm, for an Abbe number of 8.2, which doesn't count, since the crystal absorbs at or near those wavelengths.", "Sunlight (AM1.5G) offers 8.2 mA/cm² above the band gap of 2.35 eV, of which a film 500 nm thick on a mirror, with no reflection at its front, absorbs 3.1 by direct transitions. With only the radiative loss of a perfect absorber with that gap, a film's efficiency would be 5.8%. That is as uncertain as the absorption near the edge.", "The shift exceeds the gap that it corrects, so the strength of the absorption near the edge is uncertain. Where that absorption is strong, the index is uncertain too, even at long wavelengths. In a magnet one shift for all transitions is crude, and those within an ion's own shell, which colour many such crystals, are missing. The 4f electrons of Er are held in the core, so every transition from or to them is missing, and the real crystal can absorb light below these onsets.", "The remaining notes are on the crystal's structure and ground state.", "Without a U, the gap in r²SCAN of a compound with moments on an open d shell can be several times too narrow.", "The ground state leaves out spin–orbit coupling, which is strong on Ru, and can change or remove the moments, and with them the order and any gap."]}, "run_times": {"this_property": ["Our DFT code, HSE06 single point with band energies (20 atoms, 36 k-points, bands at 8 k-points, spin-polarised): 4.9 min on 16 vCPUs (AMD EPYC).", "Our DFT code, r²SCAN single point with independent-particle optics, 2 runs (20 atoms, 150 k-points, spin-polarised): 59 s (1 k-point for the optics, 66 empty bands) and 17 min (99 empty bands) on 16 vCPUs (AMD EPYC).", "Together these used 6.2 vCPU-hours."]}}